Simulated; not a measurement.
{"formula": "Sr2NiSi", "space_group": "Amm2", "property": "orbital make-up of the electronic states", "method": {"name": "r²SCAN, with Löwdin's projections of the states", "program": "our DFT code", "known_error": "In our tests on 61 crystals, our DFT code and VASP agreed within 0.05 eV on a centre and 1 point on a share nine times in ten, but another choice of orbitals often changes a share by 10 to 60% of itself, and typically moves a centre by 0.1 eV, or by 0.3 for an early metal's d and 0.7 for a metal's p."}, "notes": ["Our DFT code projects the states on free atoms' orbitals, made orthogonal by Löwdin's method, and our own script averages over energy, so counts and shares are approximate.", "A shell's centre is the mean energy of the middle 80% of its filled states, over all its element's atoms, and its marks are the means around their 10% and 90% points. Its count includes its share of the bonds, so a formally empty shell has one too.", "Energies are from the Fermi level, and states are counted down to −12 eV, or −17 for Si 3p. A shell may have gaps between its marks, so its centre is a mean and needn't be a level. Weight in a distant band can pull a mark far out, and the centre too.", "Densities of states are of both spins, and are converged to about 5%, except beside narrow peaks and in dips. Those at the Fermi level are averaged over about 0.1 eV, so beside a steep edge they take in its tail.", "The rest of the states lies in shells that aren't named, such as most elements' outer s, or in no orbital, as between the atoms. Most metals' empty p shells aren't projected on, so their neighbours' counts and shares take in part of that weight.", "The empty d shell of Sr is projected on for the shares, and not for the counts.", "The d shell of Sr is wide enough to take in part of the neighbours' states, so its weight at the Fermi level can be too high."], "caution": "The crystal's structure or ground state is in some doubt; see the notes after the results.", "structure": {"cell": {"a": 4.356, "b": 4.935, "c": 10.107}, "sites": [["Sr", "2a", 0, 0, 0], ["Sr", "2b", 0.5, 0, 0.3016], ["Ni", "2a", 0, 0, 0.6767], ["Si", "2b", 0.5, 0, 0.6213]], "relaxed_in": "r²SCAN", "starting_structure": "a calculated one from the Alexandria database"}, "values": {"filled_shells": {"Ni 3d": {"electrons_per_atom": 9.0, "centre_eV": -1.63, "lower_mark_eV": -2.6, "upper_mark_eV": -0.9}, "Si 3p": {"electrons_per_atom": 3.9, "centre_eV": -2.19, "lower_mark_eV": -3.7, "upper_mark_eV": -0.5}}, "states_at_the_fermi_level_per_eV_per_atom": 0.43, "mean_states_per_eV_per_atom_in_ranges_from_the_fermi_level": {"−1.5 to 0 eV": 1.07, "−0.3 to 0 eV": 0.43, "0 to 0.3 eV": 0.42, "0 to 1.5 eV": 0.6}, "shares_at_the_fermi_level_percent": {"Sr 4d": 41, "Ni 3d": 25, "Si 3p": 19, "the rest": 15}, "states_at_the_fermi_level_per_eV_per_atom_of_its_element": {"Sr 4d": 0.35, "Ni 3d": 0.43, "Si 3p": 0.32}}, "ground_state": {"method": "r²SCAN", "program": "our DFT code", "energy_above_hull_meV_per_atom": 99, "magnetic_order": "antiferromagnetic", "kind_of_order_is_decided_in_this_method": false}, "notes_on_the_results": {"notes": ["Within 1.5 eV of the Fermi level the density of states, per eV and atom and averaged over about 0.1 eV, is highest (2.56) at −1.35 eV. It stays above half of that from −2.08 to −1.12 eV, which reaches beyond those 1.5 eV. Within 1.5 eV of the Fermi level it is lowest (0.37) at +0.05 eV.", "The remaining notes are on the crystal's structure and ground state.", "Another structure of this formula, one from Alexandria in space group R3m, lies 49 meV per atom below the crystal.", "The magnetic order is undecided, since the lowest states are too close to rank with confidence. Only some starts reach its moments, and DFT often gives such a metal moments that the real one lacks, so this one's may not be real."]}, "run_times": {"this_property": ["Our DFT code, r²SCAN single point with density of states, 2 runs (8 atoms, 224 k-points, 1,440-point k-mesh for the density of states, spin-polarised): 2.6 to 2.8 min each on 16 vCPUs (Intel Xeon).", "Of these, the runs added for the analysis of the shells (methods run: r²SCAN) used 45 vCPU-minutes.", "Of these, the runs added for the analysis of the Fermi level (methods run: r²SCAN) used 41 vCPU-minutes.", "A calculation may also rest on runs that weren't added for it."]}}